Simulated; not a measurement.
{"formula": "SrCaAt4", "space_group": "P2/m", "property": "spin–orbit splittings at the band edges", "method": {"name": "r²SCAN with spin–orbit coupling", "program": "dft", "known_error": "In our tests on 11 semiconductors with no atom heavier than tellurium, r²SCAN's split-off energies were typically 5% under the measured ones (in Carrier and Wei, arXiv:cond-mat/0403409), while its gaps are usually too narrow, and its spin splittings have had only one test against measurement (Sakano et al., arXiv:1205.3005)."}, "notes": ["The bands, and so the gap, were made self-consistent with spin–orbit coupling, with no atom moved.", "The crystal has an inversion, which with time reversal keeps every level twofold, so no band's spins are split.", "The remaining notes are on the crystal's structure and ground state.", "Nearly all the compounds of At from which the hull is built are copies of like elements' compounds, so a missing competing phase is likelier than usual.", "Spin–orbit coupling, left out unless a result names it, is strong in At. In our r²SCAN tests it raised four astatides' formation energies by 0.2 eV per At atom, lowered KAtF₄'s by as much, and narrowed the astatides' gaps by up to 0.9 eV.", "The gap in r²SCAN+rVV10 is typically 20 to 30% too narrow, by our tests.", "With spin–orbit coupling a gap in r²SCAN+rVV10 is usually too narrow, so it needn't be nearer the real one than the gap without."], "values": {"r²SCAN_gap_without_the_coupling_eV": 3.48, "r²SCAN_gap_with_the_coupling_eV": 2.62, "valence_top_at": "Γ", "conduction_bottom_at": "Γ", "valence_spin_splitting_meV": 0, "valence_spin_splitting_coefficient_α_eV_Å": 0, "conduction_spin_splitting_meV": 0, "conduction_spin_splitting_coefficient_α_eV_Å": 0}, "structure": {"cell": {"a": 7.222, "b": 4.662, "c": 8.115, "beta": 90.17}, "sites": [["Sr", "1a", 0, 0, 0], ["Ca", "1f", 0, 0.5, 0.5], ["At", "2m", 0.2585, 0, 0.3445], ["At", "2n", 0.2673, 0.5, 0.8217]], "relaxed_in": "r²SCAN+rVV10", "starting_structure": "a guess, made by putting other elements into another crystal's structure, with its cell estimated from like compounds, by learned potentials and a fit to DFT's volumes"}, "ground_state": {"method": "r²SCAN+rVV10", "program": "dft", "energy_above_hull_meV_per_atom": 4, "magnetic_order": "none"}, "notes_on_the_results": {"notes": ["Without the coupling, the valence edge at Γ has three levels within 222 meV. With it, the second pair of levels there lies 163 meV lower than the first, and the third 1.08 eV lower. The closest fit to one threefold level has a split-off energy of 984 meV. That doesn't count as a value, since without the coupling another level lies 690 meV lower, and the coupling here may be strong enough to mingle the two.", "Without the coupling, the conduction edge isn't a threefold level that lies clear of the other bands, so it gets no split-off energy."]}, "run_times": {"this_property": ["r²SCAN single point, 2 runs (6 atoms): 14 s (48 k-points) and 38 s (144 k-points) on 4 vCPUs (Intel Xeon).", "r²SCAN single point with band energies, 2 runs (6 atoms, 48 k-points): 20 s (bands at 5 k-points) and 51 s (bands at 84 k-points) on 4 vCPUs (Intel Xeon).", "r²SCAN+SOC single point with band energies (6 atoms, 48 k-points, with a search for the band edges over many further k-points): 7.2 min on 16 vCPUs (Intel Xeon).", "Together these used 2.0 vCPU-hours."]}}